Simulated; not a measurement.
{"material": "amorphous SiO₂/largely crystalline HfO₂ with an oxide layer of Gd", "family": "dipole layers between amorphous silica and largely crystalline hafnia", "design": {"dopant": "Gd", "codopant": null, "share": 50}, "added_cations_1e14_per_cm2": {"Gd": 7.26}, "method": "Learned potentials made this structure. NEP89 quenched the two films, and PET-MAD relaxed them, and then, with every mass set to 25 u, melted the middle of the stack at 5000 K, held it at 3200 K for 4.5 ps, cooled it to 1400 K in 9 ps and then to 100 K, and relaxed it. r²SCAN in VASP at 420 eV (PAW, Γ point, dipole correction) then relaxed it for up to 12 steps, towards 0.12 eV/Å. Atoms tagged 0 stayed where the potentials put them, and those tagged 2 moved as one body. A threshold shift is the vacuum step of a blank, which is the same stack with a layer of HfO₂, less this stack's. The learned potential is poor for open 4f shells, so it melted Y in place of Gd, and only the DFT relaxation tells the two apart. There Gd is trivalent, with its 4f electrons held in the core, so their levels are left out of the gap. Our DFT code has no PAW file of Eu, Gd or Yb with 4f in the core, so VASP calculated these cells. The undoped ones are our DFT code's.", "check_against_measurements": "This method missed its check: for six elements, differences between mean shifts were 0.32 V off, where 0.25 was allowed and predicting no change gives 0.44. That supports a large change's direction, and not its size. The other quantities are unchecked. Measured with Gd alone, in other stacks: about −0.35 V from a cap of unknown dose, though +0.11 V without the gate's silicon overlayer (Caraveo-Frescas et al., Applied Physics Letters, 2012).", "limits": "There is no silicon channel, gate metal or fixed charge, and the layer was put at the interface by hand. The potentials have no explicit long-range electrostatics. PET-MAD's energies favour large dipoles more than r²SCAN's do, so it probably exaggerates differences between layers. The slab's free faces can set its gap. The melt's height is fixed by an assumed volume for each oxide, which the added thickness mostly repeats.", "note": "This is one small glass. Its step scatters from glass to glass by 0.6 to 1.2 V, depending on the layer, so only the mean of many is a prediction. A state's shares are of its weight inside VASP's PAW spheres, and another division would give other shares.", "zero_of_the_shifts": "The blank only adds HfO₂ to HfO₂, which should shift nothing, yet its vacuum step lies 0.26 ± 0.05 V from that of the stack with no layer, for an unknown cause. So the zero of these shifts is unsure by about that much, and those from the blank were mostly more negative than the measured ones.", "threshold_shift_of_all_cells_V": {"mean": -0.396, "standard_error": 0.07, "cells": 127, "mean_from_the_stack_with_no_layer": -0.132}, "r2SCAN": {"vacuum_step_hafnia_less_silica_eV": -0.167, "slab_gap_eV": 3.883, "highest_filled_state_shares": {"O": 0.93, "Si": 0.0, "Hf": 0.05, "Gd": 0.02}, "lowest_empty_state_shares": {"O": 0.23, "Si": 0.06, "Hf": 0.55, "Gd": 0.16}, "threshold_shift_V": -0.287, "largest_force_left_eV_per_angstrom": 0.16, "dopants": {"Gd": {"effective_coordination_number": 5.36, "oxygen_bond_angstrom": 2.288, "share_of_its_oxygens_on_Si": 0.4, "share_of_its_oxygens_on_Hf": 0.74}}, "Si_O_Si_bridges": 41, "oxygens_on_one_Si": 14, "O_O_bonds": 0}, "structure_from_the_learned_potentials": {"cell_angstrom": [10.5, 10.5, 30.0], "elements": "O O Si Si Si O O O Si O O Si O O Si O Si O Si Si O O O O O Si O Si O O O O Si O Si Si O O Si O O O O Si O O O O O O Si O O Si O O O O O O Si O Si O Si Si O O O Si Si O O O O O O O Hf O O Hf O Hf O Hf Hf O Hf O Hf Hf O O Hf O O O Hf O O O O O O Hf O O Hf O O Hf O O Hf O Hf O Hf O Hf Hf Hf O Hf O Hf O O O Hf O O O O O O O O O Hf O O Hf Gd O O Gd O Gd O O O O Gd O Gd Gd O O O Gd Gd O", "tags": "11100011100110011011101000011110000000100010011110101111001111101011100022111121112122111221121122212221122111211111211112212211121212112211111211111111111111111111", "positions_angstrom": [[5.445, 9.442, 11.024], [9.76, 0.68, 10.928], [0.404, 6.319, 11.161], [5.177, 0.056, 7.226], [10.236, 8.836, 7.612], [8.065, 0.122, 8.925], [5.446, 1.498, 13.882], [2.124, 9.953, 10.917], [9.822, 1.28, 12.448], [1.141, 4.42, 8.005], [4.697, 5.555, 6.045], [4.418, 0.769, 14.928], [8.515, 0.934, 13.266], [2.021, 5.082, 5.64], [1.091, 3.98, 6.439], [3.719, 7.882, 11.921], [4.675, 5.241, 15.205], [6.965, 6.523, 7.188], [9.09, 10.037, 10.04], [4.835, 5.22, 9.786], [0.939, 6.336, 9.632], [5.476, 10.496, 8.789], [7.911, 6.912, 9.509], [4.266, 1.364, 6.827], [8.49, 2.088, 7.196], [3.159, 6.142, 6.171], [2.283, 10.496, 5.855], [5.378, 0.431, 10.337], [0.964, 4.92, 11.75], [1.551, 2.245, 10.578], [4.936, 6.872, 9.86], [9.384, 10.019, 6.816], [2.674, 8.983, 6.369], [4.204, 9.258, 6.946], [2.622, 1.268, 6.839], [8.585, 3.684, 6.852], [8.774, 4.814, 8.033], [2.877, 6.382, 7.758], [2.341, 0.909, 10.064], [6.706, 0.15, 6.619], [2.934, 7.616, 5.487], [1.292, 8.655, 7.2], [2.116, 8.858, 13.652], [8.154, 0.487, 7.347], [1.854, 2.555, 6.26], [8.4, 8.985, 11.084], [3.215, 4.822, 9.751], [5.042, 3.836, 14.508], [5.392, 4.534, 11.097], [9.471, 7.399, 7.419], [1.21, 1.077, 14.66], [7.084, 4.106, 6.261], [7.753, 4.093, 14.576], [1.252, 3.277, 11.823], [6.234, 1.475, 11.142], [6.592, 7.3, 11.805], [10.009, 3.853, 6.006], [5.543, 4.683, 8.409], [1.02, 7.655, 11.842], [9.307, 6.479, 11.557], [8.047, 7.394, 11.03], [0.911, 2.557, 15.127], [2.281, 8.704, 12.041], [2.164, 1.002, 8.399], [5.158, 7.855, 11.126], [2.068, 5.464, 8.821], [0.647, 0.631, 13.18], [3.89, 1.208, 10.502], [2.524, 3.251, 12.809], [8.352, 6.4, 8.051], [6.032, 5.204, 6.935], [10.206, 9.215, 9.192], [9.465, 3.321, 22.868], [1.959, 10.182, 22.25], [2.169, 1.551, 20.634], [7.293, 3.982, 20.028], [6.994, 0.955, 18.815], [2.309, 3.141, 18.537], [3.401, 8.582, 22.698], [9.836, 8.105, 16.833], [9.642, 1.649, 20.684], [0.74, 6.649, 20.499], [10.043, 8.665, 24.513], [5.723, 3.538, 21.278], [1.99, 1.587, 24.174], [3.17, 1.545, 22.512], [7.918, 6.055, 14.893], [5.068, 5.624, 21.602], [5.989, 10.41, 17.425], [4.219, 3.364, 22.664], [8.776, 1.402, 22.664], [0.594, 10.431, 20.49], [1.889, 6.925, 18.76], [6.9, 4.738, 23.409], [6.022, 0.006, 21.579], [1.831, 10.112, 18.796], [9.856, 7.015, 22.627], [7.302, 7.728, 24.44], [6.027, 6.602, 23.488], [4.714, 3.656, 19.438], [9.97, 10.157, 22.373], [1.594, 3.537, 22.375], [2.07, 8.633, 24.328], [6.982, 1.945, 21.85], [0.365, 0.008, 15.597], [0.716, 6.908, 24.088], [1.813, 6.797, 22.39], [4.498, 4.946, 16.818], [5.648, 7.315, 20.486], [7.118, 3.218, 17.307], [1.982, 5.012, 24.398], [3.668, 1.848, 19.208], [9.8, 3.625, 18.483], [9.707, 9.985, 18.939], [8.314, 8.387, 18.787], [7.258, 8.92, 17.27], [8.809, 5.225, 22.629], [4.498, 6.554, 18.941], [8.193, 2.557, 18.996], [4.402, 0.021, 18.812], [3.257, 8.556, 18.58], [3.113, 5.158, 22.689], [0.601, 3.37, 24.069], [2.294, 5.097, 20.46], [8.472, 8.525, 23.034], [9.985, 1.405, 24.356], [0.492, 9.596, 17.34], [10.041, 5.043, 21.03], [7.234, 0.766, 15.814], [7.469, 10.318, 23.032], [2.994, 5.116, 18.416], [10.006, 5.196, 24.409], [1.668, 5.104, 16.85], [5.486, 8.373, 22.251], [7.49, 6.901, 21.988], [3.715, 8.421, 20.616], [4.031, 6.748, 23.75], [4.397, 0.006, 22.936], [4.749, 1.592, 20.959], [0.677, 8.56, 20.744], [6.646, 2.684, 15.428], [6.921, 9.161, 20.309], [2.001, 8.494, 16.562], [0.777, 10.255, 23.962], [6.322, 5.158, 18.134], [3.298, 5.904, 14.639], [5.002, 9.747, 14.728], [4.769, 2.863, 12.227], [2.832, 0.8, 14.69], [0.008, 8.187, 14.615], [5.837, 6.384, 14.992], [10.26, 2.85, 12.341], [10.18, 6.004, 14.93], [7.996, 5.886, 16.795], [1.465, 4.553, 14.754], [7.094, 6.813, 19.257], [7.199, 9.994, 14.051], [0.742, 3.361, 20.232], [4.782, 1.413, 16.392], [4.577, 8.687, 17.132], [8.376, 8.068, 14.216], [3.656, 8.096, 15.2], [10.138, 5.768, 17.391], [9.706, 6.934, 19.176]]}, "structure_after_r2SCAN": {"cell_angstrom": [10.5, 10.5, 30.0], "elements": "O O Si Si Si O O O Si O O Si O O Si O Si O Si Si O O O O O Si O Si O O O O Si O Si Si O O Si O O O O Si O O O O O O Si O O Si O O O O O O Si O Si O Si Si O O O Si Si O O O O O O O Hf O O Hf O Hf O Hf Hf O Hf O Hf Hf O O Hf O O O Hf O O O O O O Hf O O Hf O O Hf O O Hf O Hf O Hf O Hf Hf Hf O Hf O Hf O O O Hf O O O O O O O O O Hf O O Hf Gd O O Gd O Gd O O O O Gd O Gd Gd O O O Gd Gd O", "tags": "11100011100110011011101000011110000000100010011110101111001111101011100022111121112122111221121122212221122111211111211112212211121212112211111211111111111111111111", "positions_angstrom": [[5.517, 9.46, 11.033], [9.791, 0.711, 10.919], [0.46, 6.345, 11.145], [5.177, 0.056, 7.226], [10.236, 8.836, 7.612], [8.065, 0.122, 8.925], [5.679, 1.4, 13.696], [2.188, 9.942, 10.888], [9.892, 1.338, 12.438], [1.141, 4.42, 8.005], [4.697, 5.555, 6.045], [4.618, 0.692, 14.738], [8.539, 1.129, 13.233], [2.021, 5.082, 5.64], [1.091, 3.98, 6.439], [3.771, 7.842, 11.814], [4.915, 5.116, 15.049], [6.965, 6.523, 7.188], [9.112, 10.071, 10.038], [4.859, 5.259, 9.775], [0.96, 6.379, 9.605], [5.476, 10.496, 8.789], [7.957, 6.946, 9.508], [4.266, 1.364, 6.827], [8.49, 2.088, 7.196], [3.159, 6.142, 6.171], [2.283, 10.496, 5.855], [5.427, 0.443, 10.323], [1.048, 4.939, 11.674], [1.602, 2.244, 10.521], [5.005, 6.909, 9.776], [9.384, 10.019, 6.816], [2.674, 8.983, 6.369], [4.204, 9.258, 6.946], [2.622, 1.268, 6.839], [8.585, 3.684, 6.852], [8.774, 4.814, 8.033], [2.877, 6.382, 7.758], [2.394, 0.901, 10.055], [6.706, 0.15, 6.619], [2.934, 7.616, 5.487], [1.292, 8.655, 7.2], [2.302, 8.839, 13.623], [8.154, 0.487, 7.347], [1.854, 2.555, 6.26], [8.429, 9.022, 11.107], [3.236, 4.854, 9.753], [5.312, 3.682, 14.431], [5.472, 4.618, 11.08], [9.471, 7.399, 7.419], [1.423, 1.04, 14.562], [7.084, 4.106, 6.261], [7.978, 4.014, 14.296], [1.35, 3.304, 11.744], [6.343, 1.481, 11.055], [6.633, 7.317, 11.775], [10.009, 3.853, 6.006], [5.543, 4.683, 8.409], [1.079, 7.675, 11.844], [9.366, 6.496, 11.532], [8.1, 7.41, 11.036], [1.076, 2.514, 15.007], [2.377, 8.702, 12.018], [2.164, 1.002, 8.399], [5.217, 7.86, 11.067], [2.068, 5.464, 8.821], [0.67, 0.572, 13.147], [3.943, 1.204, 10.493], [2.647, 3.279, 12.685], [8.352, 6.4, 8.051], [6.032, 5.204, 6.935], [10.206, 9.215, 9.192], [9.751, 3.306, 22.703], [2.245, 10.167, 22.085], [2.47, 1.552, 20.491], [7.542, 3.888, 19.797], [7.335, 0.872, 18.633], [2.596, 3.117, 18.369], [3.688, 8.567, 22.533], [10.428, 7.958, 16.489], [9.911, 1.603, 20.523], [1.04, 6.659, 20.342], [10.329, 8.651, 24.348], [5.995, 3.478, 21.094], [2.276, 1.572, 24.01], [3.456, 1.531, 22.347], [8.16, 5.953, 14.633], [5.364, 5.594, 21.436], [6.38, 10.306, 17.223], [4.505, 3.349, 22.499], [9.062, 1.388, 22.499], [0.897, 10.415, 20.344], [2.166, 6.927, 18.624], [7.186, 4.723, 23.244], [6.298, 0.003, 21.485], [2.183, 10.084, 18.741], [10.142, 7.001, 22.462], [7.588, 7.714, 24.274], [6.313, 6.587, 23.323], [4.964, 3.603, 19.28], [10.256, 10.142, 22.208], [1.88, 3.523, 22.21], [2.356, 8.619, 24.163], [7.244, 1.934, 21.736], [0.762, -0.066, 15.572], [1.002, 6.893, 23.923], [2.099, 6.783, 22.224], [4.703, 4.95, 16.668], [5.913, 7.26, 20.355], [7.398, 3.088, 17.022], [2.268, 4.998, 24.232], [3.926, 1.796, 19.04], [10.052, 3.581, 18.275], [10.075, 9.958, 18.76], [8.597, 8.44, 18.878], [7.802, 8.933, 17.246], [9.095, 5.211, 22.464], [4.762, 6.532, 18.795], [8.458, 2.504, 18.74], [4.733, -0.027, 18.603], [3.701, 8.587, 18.402], [3.399, 5.144, 22.524], [0.888, 3.355, 23.904], [2.575, 5.086, 20.302], [8.758, 8.51, 22.87], [10.271, 1.39, 24.191], [0.889, 9.454, 17.261], [10.305, 5.072, 20.844], [7.413, 0.532, 15.54], [7.755, 10.304, 22.867], [3.248, 5.118, 18.275], [10.292, 5.181, 24.244], [1.929, 5.127, 16.685], [5.772, 8.359, 22.086], [7.776, 6.889, 21.825], [3.995, 8.382, 20.484], [4.317, 6.734, 23.585], [4.683, -0.009, 22.771], [5.031, 1.548, 20.78], [0.872, 8.548, 20.614], [6.997, 2.513, 15.136], [7.252, 9.164, 20.273], [2.61, 8.6, 16.632], [1.063, 10.24, 23.797], [6.601, 5.133, 17.924], [3.557, 5.744, 14.409], [5.108, 9.656, 14.407], [4.874, 2.892, 12.199], [3.054, 0.88, 14.395], [0.105, 8.226, 14.364], [6.065, 6.26, 14.793], [10.386, 2.88, 12.31], [10.318, 5.962, 14.618], [8.241, 5.805, 16.528], [1.624, 4.544, 14.594], [7.344, 6.826, 19.092], [7.242, 9.914, 13.586], [0.99, 3.337, 20.063], [5.027, 1.248, 16.207], [5.149, 8.578, 16.994], [8.454, 8.009, 13.945], [4.01, 7.934, 15.126], [10.361, 5.759, 17.232], [9.996, 6.993, 19.002]]}, "run_times": ["melt and quench of 2 cells with the learned potential PET-MAD, 64 runs (164 atoms): 2,354 to 4,982 s each on 4 vCPUs (AMD EPYC, Intel Xeon).", "r²SCAN relaxation in VASP, 128 runs (164 atoms): 1,077 to 14,718 s each on 16 vCPUs (AMD EPYC, Intel Xeon).", "HSE06 single point in VASP, 4 runs (164 atoms): 1,086 to 1,858 s each on 16 vCPUs (AMD EPYC)."]}